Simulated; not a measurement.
{"material": "In(101) on Ga₂O₃(11−20) (corundum structure)", "family": "metal films on oxides and halides", "design": {"metal": "In(101)", "substrate": "alpha-Ga2O3(11-20)"}, "interface": "In(101) on Ga₂O₃(11−20) (corundum structure)", "metal_structure": "body-centred tetragonal", "model": "A clean film on a clean face, at 0 K. It is strained to a common cell with at least six of its atoms to a layer, and never to a smaller one or a multiple of that, even where the two lattices match, so it usually meets the face at many different sites. The work of adhesion is the work to part them, or twice the metal's surface energy if that is less. The contact angle follows from it by the Young–Dupré equation.", "method": "r²SCAN+rVV10 with PAW at 450 eV, in the DFT code. The learned potential PET-MAD searched for the face's reconstruction and the film's placing, and DFT relaxed the lowest that it found, with the ceramic's lower half held and the film's outer layers rigid. There is no dipole correction. Each material's crystal and surface energy, and an insulator's band edges, were calculated once beforehand, and aren't among this design's timed runs.", "check_against_measurements": {"summary": "The work of adhesion was compared with published wetting, mostly read at second hand (Harding 1970, Ogino 1973, Li 1992, Gladkikh 2015, and others). Nearly all is of liquid drops, whose works were divided by 0.78, the median ratio of the liquids' measured tensions to the calculated surface energies. On 46 pairs, changes were 0.73 J/m² off, against 0.84 for predicting none, but changes of substrate alone were no better than predicting none, and Fe, Co and Ni on silica came out about 1 J/m² too low. So the least change is supported only for a change of metal. A single contact angle, fitted to all pairs, does better, at 0.60. Pairs that reacted in the laboratory were left out, though some are allowed here, such as Ti on MgO. The angle was not scored, and the height and the barrier are unchecked. Three pairs that were found later, on Y₂O₃ and BaTiO₃, were missed by 0.4 to 0.6 J/m², and leave those figures nearly as they are. Only 16 of the listed crystals were compared, so the rest are unchecked, as are films of Sb, Bi and compounds.", "properties": {"work of adhesion": {"bar": "missed, with an error in a change of 0.73 J/m² where at most 0.45 was allowed, and 73% of signs right where 80% were needed", "least_change_taken_as_resolved": "0.8 J/m²"}}, "failed": {"a work of adhesion's change between two substrates": "an error in a change of 0.68 J/m², against a bar of 0.45 and 0.60 for predicting no change"}}, "known_limit": "The work to part is the strained film's, while the metal's surface energy is the unstrained one. The contact angle, the cap on the work of adhesion and any interface energy therefore mix the two, and may be biased where the strain changes the film's area by over 5%, as it does in this cell. The size of that bias wasn't calculated.", "warnings": ["A barrier below about 1 eV may be no barrier at all, since r²SCAN's Fermi level stops near its own conduction edge, which lies up to 0.8 eV below HSE06's."], "caution": "Some of these results are doubtful; see the notes after them.", "work_of_adhesion_J_per_m2": 0.62, "work_to_part_J_per_m2": 0.62, "work_to_part_before_sides_relax_J_per_m2": 1.14, "work_to_part_by_PET_MAD_J_per_m2": 0.55, "given_back_as_sides_relax_J_per_m2": {"film": 0.09, "ceramic": 0.44}, "contact_angle_degrees": 79, "metal_surface_energy_J_per_m2": 0.52, "ceramic_surface_energy_mean_of_both_faces_J_per_m2": 1.89, "first_layer_above_highest_ceramic_atom_angstrom": 2.15, "first_layer_to_nearest_ceramic_atom": {"In–O": {"least_angstrom": 2.29, "mean_angstrom": 2.59, "film_atoms": 11, "film_atoms_near_the_least": 9, "near_means_within_angstrom": 0.35}, "In–Ga": {"least_angstrom": 2.81, "mean_angstrom": 3.36, "film_atoms": 11, "film_atoms_near_the_least": 3, "near_means_within_angstrom": 0.35}}, "in_the_top_angstrom_of_a_cell_of_the_bare_face": "3 O and 4 Ga", "area_angstrom2": 115.5, "film_principal_strains": [0.0602, 0.0424], "angle_as_laid_between_film_shortest_in_plane_bond_and_face_shortest_repeat_degrees": 50.4, "k_mesh": [3, 2, 1], "electron_barrier_with_HSE06_edges_eV": 0.39, "ceramic_HSE06_gap_on_its_mesh_eV": 4.76, "barrier_range_over_the_middle_atoms_eV": 0.72, "barrier_definition": "The bulk's HSE06 conduction edge, lined up on the electrostatic potential at the slab's middle atoms, less the slab's r²SCAN+rVV10 Fermi level. The range is the span of those atoms' line-ups. That span is between single sites of a thin, relaxed slab, and isn't the mean's error. In 173 test designs the innermost atoms alone moved the mean by at most about 0.25 eV.", "bulk_HSE06_and_r2SCAN_edges_seconds_on_16_CPUs": 32, "structure_relaxed_by_PET_MAD": {"cell_angstrom": [[-7.752, -5.29, 0.0], [6.326, -10.579, 0.0], [0.0, 0.0, 30.644]], "elements": ["O", "O", "O", "O", "O", "O", "O", "O", "O", "Ga", "Ga", "Ga", "Ga", "Ga", "Ga", "Ga", "Ga", "Ga", "Ga", "Ga", "Ga", "O", "O", "O", "O", "O", "O", "O", "O", "O", "O", "O", "O", "O", "O", "O", "O", "O", "O", "Ga", "Ga", "Ga", "Ga", "Ga", "Ga", "Ga", "Ga", "Ga", "Ga", "Ga", "Ga", "O", "O", "O", "O", "O", "O", "O", "O", "O", "O", "O", "O", "O", "O", "O", "O", "O", "O", "Ga", "Ga", "Ga", "Ga", "Ga", "Ga", "Ga", "Ga", "Ga", "Ga", "Ga", "Ga", "O", "O", "O", "O", "O", "O", "O", "O", "O", "O", "O", "O", "O", "O", "O", "O", "O", "O", "Ga", "Ga", "Ga", "Ga", "Ga", "Ga", "Ga", "Ga", "Ga", "Ga", "Ga", "Ga", "O", "O", "O", "O", "O", "O", "O", "O", "O", "In", "In", "In", "In", "In", "In", "In", "In", "In", "In", "In", "In", "In", "In", "In", "In", "In", "In", "In", "In", "In", "In", "In", "In", "In", "In", "In", "In", "In", "In", "In", "In", "In", "In", "In", "In", "In", "In", "In", "In", "In", "In", "In", "In"], "positions_angstrom": [[-3.637, -10.457, 5.504], [-3.161, -5.167, 5.504], [3.64, -10.457, 5.504], [-5.114, -7.927, 5.604], [1.688, -13.217, 5.604], [2.163, -7.927, 5.604], [0.003, -1.722, 5.5], [-0.948, -12.301, 5.5], [-0.472, -7.012, 5.5], [-3.62, -8.813, 6.456], [-3.145, -3.524, 6.456], [3.656, -8.813, 6.456], [-1.587, -5.908, 6.34], [5.214, -11.198, 6.34], [-2.063, -11.198, 6.34], [-4.668, -6.184, 6.15], [2.133, -11.474, 6.15], [2.609, -6.184, 6.15], [0.796, -3.13, 6.355], [-0.155, -13.71, 6.355], [0.32, -8.42, 6.355], [-3.348, -7.06, 7.215], [3.453, -12.349, 7.215], [3.929, -7.06, 7.215], [-1.613, -9.216, 6.819], [-1.137, -3.926, 6.819], [-2.088, -14.505, 6.819], [1.485, -4.971, 6.999], [-5.792, -4.971, 6.999], [1.01, -10.26, 6.999], [1.454, -2.584, 8.026], [0.503, -13.163, 8.026], [0.979, -7.873, 8.026], [-1.228, -6.059, 8.222], [-0.752, -0.769, 8.222], [-1.704, -11.348, 8.222], [-3.837, -9.68, 8.183], [-3.361, -4.391, 8.183], [3.44, -9.68, 8.183], [-6.791, -6.37, 8.942], [0.01, -11.66, 8.942], [0.486, -6.37, 8.942], [2.167, -4.12, 8.854], [-5.109, -4.12, 8.854], [1.692, -9.41, 8.854], [-1.889, -9.426, 8.789], [-1.414, -4.136, 8.789], [5.388, -9.426, 8.789], [-3.128, -6.384, 8.963], [3.673, -11.674, 8.963], [-3.604, -11.674, 8.963], [-4.901, -6.093, 9.644], [1.901, -11.382, 9.644], [2.376, -6.093, 9.644], [0.311, -4.486, 9.644], [-0.64, -15.066, 9.644], [-0.165, -9.776, 9.644], [-2.533, -7.934, 9.865], [-2.057, -2.645, 9.865], [4.744, -7.934, 9.865], [-2.772, -10.601, 10.504], [-2.276, -5.313, 10.47], [4.531, -10.614, 10.472], [-5.155, -8.7, 10.729], [-4.688, -3.399, 10.719], [2.12, -8.705, 10.719], [0.574, -1.82, 10.758], [-0.381, -12.391, 10.764], [0.084, -7.138, 10.746], [-3.397, -9.051, 11.4], [-2.903, -3.758, 11.315], [3.911, -9.049, 11.304], [-1.671, -6.825, 11.462], [-1.186, -1.534, 11.469], [-2.141, -12.088, 11.492], [-5.328, -6.754, 11.437], [1.465, -12.022, 11.424], [1.942, -6.762, 11.405], [0.742, -3.752, 11.34], [-0.222, -14.327, 11.329], [0.238, -9.041, 11.352], [-3.589, -7.02, 12.164], [3.19, -12.319, 12.161], [3.666, -7.01, 12.174], [-1.495, -8.776, 12.101], [-0.982, -3.45, 12.072], [-1.936, -14.013, 12.076], [1.257, -5.236, 12.305], [-6.003, -5.198, 12.34], [0.79, -10.495, 12.366], [-6.013, -7.593, 13.398], [0.75, -12.874, 13.443], [1.197, -7.663, 13.344], [-1.346, -6.573, 13.425], [-0.91, -1.302, 13.473], [-1.861, -11.859, 13.49], [-3.629, -9.574, 13.312], [-3.095, -4.34, 13.146], [3.715, -9.665, 13.11], [-6.777, -5.893, 13.906], [0.013, -11.145, 13.964], [0.497, -5.885, 13.881], [-5.033, -8.698, 14.601], [-4.431, -3.475, 14.248], [2.376, -8.796, 14.147], [-1.881, -8.578, 13.94], [-1.377, -3.271, 13.907], [-2.3, -13.815, 13.914], [-3.336, -6.112, 13.834], [3.45, -11.42, 13.836], [-3.889, -11.383, 13.847], [-4.821, -5.235, 14.813], [2.0, -10.522, 14.826], [2.309, -5.4, 14.788], [-0.337, -4.453, 14.823], [-1.262, -15.022, 14.815], [-0.797, -9.716, 14.897], [-3.244, -7.656, 14.954], [-2.875, -2.469, 14.881], [3.905, -7.783, 14.844], [0.1, -18.331, 17.056], [0.801, -21.46, 17.169], [-1.611, -15.528, 17.049], [-2.17, -20.75, 17.052], [-3.896, -23.205, 17.25], [4.54, -20.923, 17.007], [-3.572, -13.16, 17.346], [-3.45, -18.084, 17.374], [-6.094, -20.885, 17.232], [0.914, -26.338, 17.278], [0.174, -12.778, 17.288], [1.871, -20.795, 19.943], [0.738, -24.254, 19.824], [-0.741, -18.503, 19.932], [-1.579, -21.845, 19.93], [-2.494, -25.076, 19.839], [-2.107, -12.544, 19.96], [-3.105, -16.128, 19.988], [-4.317, -19.634, 19.889], [2.489, -17.552, 19.92], [-6.558, -17.004, 19.997], [0.068, -15.025, 19.924], [3.156, -19.418, 22.445], [2.192, -22.784, 22.445], [0.726, -17.014, 22.445], [-0.238, -20.38, 22.445], [-1.202, -23.746, 22.445], [-0.739, -11.243, 22.445], [-1.704, -14.609, 22.445], [-2.668, -17.975, 22.445], [-3.632, -21.341, 22.445], [-5.098, -15.571, 22.445], [-6.062, -18.937, 22.445], [1.074, -19.077, 25.144], [0.11, -22.443, 25.144], [-1.356, -16.673, 25.144], [-2.32, -20.039, 25.144], [-3.284, -23.405, 25.144], [3.504, -21.482, 25.144], [-3.786, -14.268, 25.144], [-4.75, -17.634, 25.144], [2.038, -15.711, 25.144], [-0.855, -25.809, 25.144], [-0.392, -13.307, 25.144]]}, "structure_relaxed_by_DFT": {"cell_angstrom": [[-7.752, -5.29, 0.0], [6.326, -10.579, 0.0], [0.0, 0.0, 30.644]], "elements": ["O", "O", "O", "O", "O", "O", "O", "O", "O", "Ga", "Ga", "Ga", "Ga", "Ga", "Ga", "Ga", "Ga", "Ga", "Ga", "Ga", "Ga", "O", "O", "O", "O", "O", "O", "O", "O", "O", "O", "O", "O", "O", "O", "O", "O", "O", "O", "Ga", "Ga", "Ga", "Ga", "Ga", "Ga", "Ga", "Ga", "Ga", "Ga", "Ga", "Ga", "O", "O", "O", "O", "O", "O", "O", "O", "O", "O", "O", "O", "O", "O", "O", "O", "O", "O", "Ga", "Ga", "Ga", "Ga", "Ga", "Ga", "Ga", "Ga", "Ga", "Ga", "Ga", "Ga", "O", "O", "O", "O", "O", "O", "O", "O", "O", "O", "O", "O", "O", "O", "O", "O", "O", "O", "Ga", "Ga", "Ga", "Ga", "Ga", "Ga", "Ga", "Ga", "Ga", "Ga", "Ga", "Ga", "O", "O", "O", "O", "O", "O", "O", "O", "O", "In", "In", "In", "In", "In", "In", "In", "In", "In", "In", "In", "In", "In", "In", "In", "In", "In", "In", "In", "In", "In", "In", "In", "In", "In", "In", "In", "In", "In", "In", "In", "In", "In", "In", "In", "In", "In", "In", "In", "In", "In", "In", "In", "In"], "positions_angstrom": [[-3.637, -10.457, 5.504], [-3.161, -5.167, 5.504], [3.64, -10.457, 5.504], [-5.114, -7.927, 5.604], [1.688, -13.217, 5.604], [2.163, -7.927, 5.604], [0.003, -1.722, 5.5], [-0.948, -12.301, 5.5], [-0.472, -7.012, 5.5], [-3.62, -8.813, 6.456], [-3.145, -3.524, 6.456], [3.656, -8.813, 6.456], [-1.587, -5.908, 6.34], [5.214, -11.198, 6.34], [-2.063, -11.198, 6.34], [-4.668, -6.184, 6.15], [2.133, -11.474, 6.15], [2.609, -6.184, 6.15], [0.796, -3.13, 6.355], [-0.155, -13.71, 6.355], [0.32, -8.42, 6.355], [-3.348, -7.06, 7.215], [3.453, -12.349, 7.215], [3.929, -7.06, 7.215], [-1.613, -9.216, 6.819], [-1.137, -3.926, 6.819], [-2.088, -14.505, 6.819], [1.485, -4.971, 6.999], [-5.792, -4.971, 6.999], [1.01, -10.26, 6.999], [1.454, -2.584, 8.026], [0.503, -13.163, 8.026], [0.979, -7.873, 8.026], [-1.228, -6.059, 8.222], [-0.752, -0.769, 8.222], [-1.704, -11.348, 8.222], [-3.837, -9.68, 8.183], [-3.361, -4.391, 8.183], [3.44, -9.68, 8.183], [-6.791, -6.37, 8.942], [0.01, -11.66, 8.942], [0.486, -6.37, 8.942], [2.167, -4.12, 8.854], [-5.109, -4.12, 8.854], [1.692, -9.41, 8.854], [-1.889, -9.426, 8.789], [-1.414, -4.136, 8.789], [5.388, -9.426, 8.789], [-3.128, -6.384, 8.963], [3.673, -11.674, 8.963], [-3.604, -11.674, 8.963], [-4.901, -6.093, 9.644], [1.901, -11.382, 9.644], [2.376, -6.093, 9.644], [0.311, -4.486, 9.644], [-0.64, -15.066, 9.644], [-0.165, -9.776, 9.644], [-2.533, -7.934, 9.865], [-2.057, -2.645, 9.865], [4.744, -7.934, 9.865], [-2.768, -10.597, 10.47], [-2.294, -5.304, 10.447], [4.537, -10.605, 10.423], [-5.14, -8.719, 10.664], [-4.677, -3.414, 10.674], [2.124, -8.722, 10.671], [0.554, -1.851, 10.676], [-0.39, -12.394, 10.714], [0.078, -7.159, 10.69], [-3.401, -9.052, 11.392], [-2.92, -3.762, 11.362], [3.915, -9.054, 11.282], [-1.651, -6.811, 11.447], [-1.169, -1.536, 11.443], [-2.127, -12.083, 11.487], [-5.34, -6.791, 11.421], [1.46, -12.055, 11.458], [1.934, -6.794, 11.394], [0.764, -3.722, 11.392], [-0.198, -14.307, 11.356], [0.252, -9.045, 11.391], [-3.584, -7.036, 12.114], [3.222, -12.325, 12.113], [3.672, -7.018, 12.12], [-1.507, -8.778, 12.079], [-1.01, -3.476, 12.043], [-1.941, -14.01, 12.038], [1.255, -5.265, 12.246], [-6.058, -5.251, 12.238], [0.768, -10.526, 12.357], [-6.082, -7.74, 13.115], [0.775, -12.967, 13.233], [1.19, -7.743, 13.177], [-1.315, -6.514, 13.324], [-0.864, -1.284, 13.377], [-1.872, -11.873, 13.451], [-3.654, -9.607, 13.27], [-3.14, -4.317, 13.22], [3.699, -9.685, 13.046], [-6.754, -5.935, 13.833], [0.039, -11.246, 13.976], [0.489, -5.912, 13.815], [-5.141, -8.748, 14.49], [-4.565, -3.477, 14.48], [2.349, -8.842, 14.085], [-1.9, -8.664, 13.917], [-1.428, -3.339, 13.874], [-2.312, -13.841, 13.878], [-3.337, -6.13, 13.782], [3.516, -11.438, 13.794], [-3.899, -11.421, 13.814], [-4.966, -5.454, 14.613], [2.026, -10.563, 14.766], [2.257, -5.505, 14.69], [-0.283, -4.442, 14.743], [-1.258, -15.036, 14.743], [-0.753, -9.743, 14.83], [-3.163, -7.661, 14.882], [-2.777, -2.423, 14.864], [3.88, -7.824, 14.767], [0.06, -18.373, 16.881], [0.775, -21.601, 17.106], [-1.562, -15.578, 16.964], [-2.11, -20.77, 16.956], [-3.844, -23.222, 17.124], [4.48, -21.088, 16.847], [-3.58, -13.283, 17.272], [-3.391, -18.114, 17.202], [-6.045, -20.972, 17.07], [1.031, -26.364, 17.191], [0.296, -12.853, 16.753], [1.819, -20.474, 19.702], [0.621, -24.196, 19.666], [-0.766, -18.378, 19.768], [-1.698, -21.717, 19.828], [-2.594, -24.93, 19.586], [-2.287, -12.29, 19.804], [-3.028, -15.991, 19.804], [-4.297, -19.561, 19.711], [2.406, -17.33, 19.734], [-6.807, -16.813, 19.657], [0.071, -14.571, 19.624], [3.13, -19.386, 22.234], [2.165, -22.753, 22.234], [0.7, -16.982, 22.234], [-0.264, -20.348, 22.234], [-1.229, -23.714, 22.234], [-0.766, -11.212, 22.234], [-1.73, -14.578, 22.234], [-2.694, -17.944, 22.234], [-3.659, -21.31, 22.234], [-5.124, -15.539, 22.234], [-6.089, -18.906, 22.234], [1.047, -19.046, 24.933], [0.083, -22.412, 24.933], [-1.383, -16.641, 24.933], [-2.347, -20.007, 24.933], [-3.311, -23.374, 24.933], [3.477, -21.45, 24.933], [-3.813, -14.237, 24.933], [-4.777, -17.603, 24.933], [2.011, -15.68, 24.933], [-0.881, -25.778, 24.933], [-0.419, -13.275, 24.933]]}, "notes_on_the_results": {"warnings": ["The first layer's atoms have moved sideways against one another by 1.0 Å in rms, so that layer has turned or rearranged under the rest of the film, and the results are for that structure. In PET-MAD this placing takes 0.55 J/m² to part, against a median of 0.53 for all 16."]}, "run_times": ["search of a film's placings with PET-MAD (164 atoms): 227 s on 16 vCPUs (AMD EPYC).", "r²SCAN+rVV10 relaxation of a slab, 5 runs (44 to 164 atoms): 51 to 1,087 s each on 16 vCPUs (AMD EPYC, Intel Xeon).", "r²SCAN+rVV10 levels of a slab (164 atoms): 176 s on 16 vCPUs (Intel Xeon)."]}